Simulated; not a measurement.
{"formula": "SrSe2F10", "space_group": "C2/c", "property": "relaxed structure and formation energy", "method": {"name": "r²SCAN+rVV10", "program": "dft", "known_error": "On layered crystals in our tests, it missed measured formation enthalpies by 0.08 eV per atom and volumes by 1.9% on average; but in 131 F-rich crystals, r²SCAN+rVV10, mostly without a U, made every volume smaller than the measured one, by 6% on average. Its competing phases and elements may have used any of our builds. Put on one zero, their energies agreed within 0.13 meV per atom in nine of ten, but about one magnetic run in fifty ended in another state."}, "notes": ["A learned potential took the relaxation's first steps, and DFT finished it. No distortion of lower symmetry was looked for, except any that an order of spins or orbitals brings, so the crystal may be unstable against one.", "The hull is built from a list of measured and predicted phases of these elements, in the same method. Most of those were relaxed by a learned potential and then loosely by DFT, which in a few left the potential's cell as it was.", "A label such as F1 counts that element's sites, in the structure's order.", "Our list of phases has no other structure of this formula, so none was compared.", "The gap of a halide in r²SCAN+rVV10 is typically 25 to 35% too narrow, by our tests."], "values": {"formation_energy_eV_per_atom": -2.403, "energy_above_hull_meV_per_atom": 0, "cohesive_energy_eV_per_atom": 3.65, "band_gap_eV": 5.24, "gap_is_direct": false, "least_direct_gap_eV": 5.37, "density_g_per_cm3": 4.28, "volume_Å3_per_atom": 13.0, "magnetic_order": "none", "dimensions_of_bonding": 2, "is_polar": false, "nearest_neighbours_Å": {"Se–F": 1.77, "Sr–F": 2.53}, "neighbours": {"Sr": "12 F at 2.53 to 2.87 Å [distorted SrF₁₂ anticuboctahedron]", "Se": "5 F at 1.77 to 1.97 Å", "F1 and F2": "1 Se at 1.77 to 1.97 Å and 2 Sr at 2.54 to 2.87 Å", "F3 and F4": "1 Se at 1.84 to 1.87 Å and 1 Sr at 2.53 to 2.75 Å", "F5": "1 Se at 1.77 Å"}, "lowest_mixture_of_other_formulas": [{"formula": "SeF4", "space_group": "P2_12_12_1", "share_of_atoms": 0.769, "formation_energy_eV_per_atom": -1.834, "structure_is_from": "the Materials Project"}, {"formula": "SrF2", "space_group": "Fm-3m", "share_of_atoms": 0.231, "formation_energy_eV_per_atom": -4.284, "structure_is_from": "the Materials Project"}], "energy_above_that_mixture_meV_per_atom": -3}, "structure": {"cell": {"a": 16.661, "b": 4.523, "c": 9.712, "beta": 112.51}, "sites": [["Sr", "4e", 0, 0.0637, 0.25], ["Se", "8f", 0.1533, 0.4407, 0.5654], ["F", "8f", 0.0574, 0.2486, 0.5477], ["F", "8f", 0.0719, 0.4187, 0.8693], ["F", "8f", 0.1092, 0.2809, 0.1559], ["F", "8f", 0.1661, 0.108, 0.462], ["F", "8f", 0.1996, 0.2537, 0.7385]], "relaxed_in": "r²SCAN+rVV10", "before_relaxation": {"source": "a guess, made by putting other elements into a known structure and scaling its cell", "space_group": "C2/c", "cell": {"a": 16.178, "b": 4.549, "c": 9.589, "beta": 111.79}, "sites": [["Sr", "4e", 0, 0.0384, 0.25], ["Se", "8f", 0.1598, 0.4453, 0.5659], ["F", "8f", 0.0612, 0.2429, 0.5538], ["F", "8f", 0.0734, 0.4401, 0.8752], ["F", "8f", 0.1084, 0.2917, 0.1557], ["F", "8f", 0.1679, 0.0981, 0.4631], ["F", "8f", 0.2017, 0.2451, 0.7436]]}}, "notes_on_the_results": {"notes": ["Through its 12 F, Sr shares faces with 2 Se, edges with 4 Sr, and corners with 6 Se. Through its 5 F, Se shares a face with 1 Sr, and corners with 3 Sr.", "The strongest bonds, judged by their lengths, form layers, and the shortest contact between those is F–F at 2.77 Å.", "The formation energy is relative to fcc Sr (ferromagnetic in r²SCAN+rVV10, unlike the real metal; the moments lower that metal by about 8 meV per Sr atom), trigonal Se and F₂ molecules.", "No moments survive from a start with parallel spins.", "The band gap is indirect, from Γ to a point near k = (0.99, 0.31, 0.01). The least direct gap lies at a point near k = (0.92, 0.3, −0.21). Here k is in the reciprocal axes of the conventional cell."]}, "run_times": {"relaxation_and_ground_state": ["The learned potential PET-MAD, first guess at the structure, which DFT may not use (26 atoms): 17 s on 4 vCPUs (AMD EPYC).", "r²SCAN+rVV10 single point (26 atoms, 36 k-points, spin-polarised): 9 s on 16 vCPUs (AMD EPYC).", "r²SCAN+rVV10 relaxation, 2 runs (26 atoms): 13 s (108 k-points, 2 steps) and 15 s (36 k-points, 10 steps) on 16 vCPUs (AMD EPYC).", "r²SCAN+rVV10 single point with band energies, 3 runs (26 atoms, 36 k-points): from 8 s (bands at 15 k-points) to 12 s (bands at 65 k-points) on 16 vCPUs (AMD EPYC), summing to 30 s.", "Together these used 19 vCPU-minutes."]}}